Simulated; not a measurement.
{"series": "Exchange of hydroxide, oxide or water for C₃H₄O₄, to give Hf(IV) with 1 × malonate, at a net charge of q", "what_changes": "the net charge q, by protons", "about": "These values are gathered from the members' own records, and the series may have further members that aren't given here. A pair of members is compared in the methods that have both. The methods disagree on it if two put it in opposite orders, each by more than any stated margin, and it's otherwise too close to tell if one is within that margin. Signs are counted likewise. A percentage is null where the mean size is within the margin. Agreement between methods doesn't show that they're right.", "quantities": [{"quantity": "log₁₀ K of exchange, with 12 outer waters", "methods_and_checks": ["Single points in def2-TZVPD and SMD water, with any CCSD(T) in a local approximation (DLPNO) and near its basis limit, on B3LYP-D4's structures and vibrations of the lowest forms that a learned potential proposed, at 25 °C. Any CCSD(T) has ωB97M-V's outer waters. All methods share their arrangements, which scatter by about 6 kJ/mol a solute, so small differences between members may be chance. We found too few measured constants of this sort to check it. As a rough guide, this is the check of our binding constants. Against 553 binding constants that were measured, or follow from measured constants, ωB97M-V's values with 12 outer waters were 2.5 powers of ten off on average (50% of their mean size), with a mean error of +1.8."], "members": [{"member": "q = +2", "note": "[Hf(OH)₂(H₂O)₆]²⁺ + C₃H₄O₄ ⇌ [Hf(C₃H₂O₄)(H₂O)₆]²⁺ + 2 H₂O.", "ωB97M-V": 10.8, "PBE0-D3(BJ)": 11.2, "r²SCAN-D4": 10.1}, {"member": "q = 0", "note": "[Hf(OH)₄(H₂O)₂] + C₃H₄O₄ ⇌ [Hf(C₃H₂O₄)(OH)₂(H₂O)₄].", "ωB97M-V": 9.8, "PBE0-D3(BJ)": 5.7, "r²SCAN-D4": 8.6}, {"member": "q = −2", "note": "[Hf(OH)₆]²⁻ + C₃H₄O₄ ⇌ [Hf(C₃H₂O₄)(OH)₄]²⁻ + 2 H₂O. Its record lists a doubt.", "ωB97M-V": 15.4, "PBE0-D3(BJ)": 15.9, "r²SCAN-D4": 14.5, "CCSD(T)": 15.6}], "agreement": {"margin": 0.5, "all methods": {"on_each_member's_sign": {"agree": 3, "disagree": 0}, "on_each_pair's_order": {"agree": 3, "disagree": 0}}, "PBE0-D3(BJ) against ωB97M-V": {"on_each_member's_sign": {"agree": 3, "disagree": 0}, "on_each_pair's_order": {"agree": 3, "disagree": 0}, "mean_difference": -1.07, "mean_absolute_difference_as_percent_of_the_mean_size": 13.9, "mean_absolute_difference_in_changes_between_members_as_percent_of_their_mean_size": 82.1}, "r²SCAN-D4 against ωB97M-V": {"on_each_member's_sign": {"agree": 3, "disagree": 0}, "on_each_pair's_order": {"agree": 3, "disagree": 0}, "mean_difference": -0.933, "mean_absolute_difference_as_percent_of_the_mean_size": 7.8, "mean_absolute_difference_in_changes_between_members_as_percent_of_their_mean_size": 8.9}}}, {"quantity": "log₁₀ K of exchange, with no outer waters", "methods_and_checks": ["Single points in def2-TZVPD and SMD water, with any CCSD(T) in a local approximation (DLPNO) and near its basis limit, on B3LYP-D4's structures and vibrations of the lowest forms that a learned potential proposed, at 25 °C. Each species' form was chosen by ωB97M-V, allowing for outer waters, and so needn't be its lowest without them, or in another method. We found too few measured constants of this sort to check it. As a rough guide, this is the check of our binding constants. Against 553 binding constants that were measured, or follow from measured constants, ωB97M-V's values with no outer waters were 9.3 powers of ten off on average (185% of their mean size), with a mean error of +9.3."], "members": [{"member": "q = +2", "note": "[Hf(OH)₂(H₂O)₆]²⁺ + C₃H₄O₄ ⇌ [Hf(C₃H₂O₄)(H₂O)₆]²⁺ + 2 H₂O.", "ωB97M-V": 6.7, "PBE0-D3(BJ)": 7.2, "r²SCAN-D4": 6.1, "LC-ωPBE-D3(BJ)": 7.9}, {"member": "q = 0", "note": "[Hf(OH)₄(H₂O)₂] + C₃H₄O₄ ⇌ [Hf(C₃H₂O₄)(OH)₂(H₂O)₃] + H₂O.", "ωB97M-V": 9.3, "PBE0-D3(BJ)": 8.8, "r²SCAN-D4": 9.3, "LC-ωPBE-D3(BJ)": 9.1, "CCSD(T)": 8.7}, {"member": "q = −2", "note": "[Hf(OH)₆]²⁻ + C₃H₄O₄ ⇌ [Hf(C₃H₂O₄)(OH)₄]²⁻ + 2 H₂O. Its record lists a doubt.", "ωB97M-V": 21.0, "PBE0-D3(BJ)": 22.3, "r²SCAN-D4": 21.6, "LC-ωPBE-D3(BJ)": 22.0, "CCSD(T)": 21.2}], "agreement": {"margin": 0.5, "all methods": {"on_each_member's_sign": {"agree": 3, "disagree": 0}, "on_each_pair's_order": {"agree": 3, "disagree": 0}}, "PBE0-D3(BJ) against ωB97M-V": {"on_each_member's_sign": {"agree": 3, "disagree": 0}, "on_each_pair's_order": {"agree": 3, "disagree": 0}, "mean_difference": 0.433, "mean_absolute_difference_as_percent_of_the_mean_size": 6.2, "mean_absolute_difference_in_changes_between_members_as_percent_of_their_mean_size": 12.6}, "r²SCAN-D4 against ωB97M-V": {"on_each_member's_sign": {"agree": 3, "disagree": 0}, "on_each_pair's_order": {"agree": 3, "disagree": 0}, "mean_difference": 0.0, "mean_absolute_difference_as_percent_of_the_mean_size": 3.2, "mean_absolute_difference_in_changes_between_members_as_percent_of_their_mean_size": 8.4}, "LC-ωPBE-D3(BJ) against ωB97M-V": {"on_each_member's_sign": {"agree": 3, "disagree": 0}, "on_each_pair's_order": {"agree": 3, "disagree": 0}, "mean_difference": 0.667, "mean_absolute_difference_as_percent_of_the_mean_size": 6.5, "mean_absolute_difference_in_changes_between_members_as_percent_of_their_mean_size": 9.8}, "CCSD(T) against ωB97M-V": {"on_each_member's_sign": {"agree": 2, "disagree": 0}, "on_each_pair's_order": {"agree": 1, "disagree": 0}, "mean_difference": -0.2, "mean_absolute_difference_as_percent_of_the_mean_size": 2.6, "mean_absolute_difference_in_changes_between_members_as_percent_of_their_mean_size": 6.8}}}, {"quantity": "the product's shortest bond from the centre to that ligand, in Å", "methods_and_checks": ["B3LYP-D4 in C-PCM water, with no outer waters. Each species' form was chosen by ωB97M-V, allowing for outer waters, and so needn't be its lowest without them, or in another method."], "members": [{"member": "q = +2", "note": "In [Hf(C₃H₂O₄)(H₂O)₆]²⁺.", "B3LYP-D4": 2.076}, {"member": "q = 0", "note": "In [Hf(C₃H₂O₄)(OH)₂(H₂O)₃].", "B3LYP-D4": 2.145}, {"member": "q = −2", "note": "In [Hf(C₃H₂O₄)(OH)₄]²⁻.", "B3LYP-D4": 2.201}]}]}